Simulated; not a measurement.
{"formula": "Rb2ReF7", "space_group": "C2/c", "property": "band gap", "method": {"name": "HSE06, without phonons or spin–orbit coupling", "program": "dft", "known_error": "In our one test on a magnet of a 4d or 5d metal HSE06's gap was about 2 eV wider than the measured one, and in 44 magnetic insulators of 3d metals it missed by 0.7 eV on average."}, "notes": ["Excitations within a partly filled d shell can absorb light far below this gap.", "Spin–orbit coupling, which is left out, may change this gap.", "Coordinates of k are in the reciprocal axes of the conventional cell.", "The remaining notes are on the crystal's structure and ground state.", "The magnetic orders were compared without spin–orbit coupling, which is strong on Re, and can change which is lowest.", "r²SCAN can choose the wrong magnetic order, or give one to a crystal that really has none."], "caution": "The crystal's structure or ground state is in some doubt; see the notes after the results.", "structure": {"cell": {"a": 14.236, "b": 6.374, "c": 10.276, "beta": 134.67}, "sites": [["Rb", "8f", 0.1595, 0.1845, 0.2383], ["Re", "4e", 0, 0.7087, 0.25], ["F", "4e", 0, 0.4036, 0.25], ["F", "8f", 0.0828, 0.0414, 0.9073], ["F", "8f", 0.0937, 0.2976, 0.6753], ["F", "8f", 0.1597, 0.3833, 0.9921]], "relaxed_in": "r²SCAN", "starting_structure": "a calculated one from the Alexandria database"}, "values": {"band_gap_eV": 3.65, "gap_type": "indirect, but nearly direct", "valence_top_at": "Γ", "conduction_bottom_at": "zone-boundary point k = (0.5, 0.5, 0)", "least_direct_gap_eV": 3.66, "least_direct_gap_at": "zone-boundary point k = (0.5, 0.5, 0)", "band_gap_with_spin_orbit_eV": null}, "ground_state": {"method": "r²SCAN", "program": "dft", "energy_above_hull_meV_per_atom": 17, "band_gap_eV": 2.18, "band_gap_with_spin_orbit_eV": 1.89, "magnetic_order": "antiferromagnetic", "kind_of_order_is_decided_in_this_method": false}, "notes_on_the_results": {"notes": ["HSE06 with spin–orbit coupling isn't set up here for magnets. The change that the coupling makes in r²SCAN would leave a gap of 3.36 eV, but what it does to this partly filled shell there needn't hold in HSE06.", "The remaining notes are on the crystal's structure and ground state.", "The crystal lies 17 meV per atom above another structure of this formula, one built by analogy with a form of Rb₂TaF₇, in space group Pmmn.", "The magnetic order is undecided, since the lowest states are too close to rank with confidence."]}, "run_times": {"this_property": ["HSE06 single point with band energies (20 atoms, 24 k-points, bands at 4 k-points, spin-polarised): 1.8 min on 16 vCPUs (Intel Xeon)."]}}